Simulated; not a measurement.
{"formula": "Ba3NbV2O9", "space_group": "Cm", "property": "Bader charges", "method": {"name": "r²SCAN+U (U = 1 eV on V), with Bader's analysis of the density", "program": "our DFT code", "known_error": "In our tests on over 100 crystals, our DFT code's and VASP's mean charges of an element differed by 0.01 e in the median, and by about 0.3 e at most, in perchlorates, where our DFT code's match a calculation with all the electrons."}, "notes": ["Sites are numbered by element in the order of the structure's list, and are given only where an element's atoms differ by 0.05 e or more.", "A Bader charge is not an oxidation state: in a salt it's usually smaller, and in an alloy it also counts how the atoms share the space.", "Our own script averages the atoms' charges, and gives any maximum of the density on a bond between two like atoms of a non-metal or metalloid to those atoms.", "The remaining notes are on the crystal's structure and ground state.", "In our tests on oxides, the gap in r²SCAN with a U missed measured ones by 0.5 eV on average, and was about as often too wide as too narrow.", "r²SCAN+U can choose the wrong magnetic order, or give one to a crystal that really has none.", "With a U, an order of the d orbitals can distort a crystal far more than it really does."], "caution": "The crystal's structure or ground state is in some doubt; see the notes after the results.", "structure": {"cell": {"a": 9.846, "b": 5.679, "c": 6.965, "beta": 90.03}, "sites": [["Ba", "2a", 0, 0, 0], ["Ba", "2a", 0.3323, 0, 0.6701], ["Ba", "2a", 0.666, 0, 0.3326], ["Nb", "2a", 0.0001, 0, 0.4997], ["V", "2a", 0.3301, 0, 0.1598], ["V", "2a", 0.6666, 0, 0.8482], ["O", "2a", 0.1611, 0, 0.335], ["O", "2a", 0.5113, 0, 0.9872], ["O", "2a", 0.8266, 0, 0.6682], ["O", "4b", 0.0808, 0.2469, 0.6667], ["O", "4b", 0.2522, 0.2521, 0.9991], ["O", "4b", 0.4151, 0.2494, 0.334]], "relaxed_in": "r²SCAN+U (U = 1 eV on V)", "starting_structure": "a calculated one from the Alexandria database"}, "values": {"mean_charges_e": {"Ba": 1.58, "Nb": 2.78, "V": 2.08, "O": -1.3}, "charges_of_unlike_sites_e": {"V1": 1.98, "V2": 2.17, "O1": -1.3, "O2": -1.23, "O3": -1.32, "O4": -1.3, "O5": -1.29, "O6": -1.32}, "mean_basin_volumes_Å3": {"Ba": 20.4, "Nb": 8.9, "V": 7.5, "O": 12.2}}, "ground_state": {"method": "r²SCAN+U", "program": "our DFT code", "energy_above_hull_meV_per_atom": 19, "magnetic_order": "antiferromagnetic", "kind_of_order_is_decided_in_this_method": false}, "notes_on_the_results": {"notes": ["The remaining notes are on the crystal's structure and ground state.", "The crystal's relaxation began in space group P-3m1 with 15 atoms in the primitive cell, and didn't keep that symmetry.", "The lowest calculated mixture of competing phases rests on the fitted energy of V, with which that metal's compounds are usually off by 0.1 eV for each of its atoms, and seldom by over 0.3. Alloys and other metal-rich compounds of V are left out in r²SCAN+U, and one of them might lower the mixture.", "Against the structure on which the magnetic orders were first compared, the lowest one's relaxation shifts atoms by up to 0.08 Å."]}, "run_times": {"this_property": ["Our DFT code, r²SCAN+U single point with Bader charges (30 atoms, 256 k-points, spin-polarised): 6.1 min on 16 vCPUs (AMD EPYC)."]}}